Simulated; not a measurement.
{"formula": "Li15Pd4", "space_group": "I-43d", "property": "Bader charges", "method": {"name": "r²SCAN, with Bader's analysis of the density", "program": "our DFT code", "known_error": "In our tests on over 100 crystals, our DFT code's and VASP's mean charges of an element differed by 0.01 e in the median, and by about 0.3 e at most, in perchlorates, where our DFT code's match a calculation with all the electrons."}, "notes": ["A Bader charge is not an oxidation state: in a salt it's usually smaller, and in an alloy it also counts how the atoms share the space.", "Our own script averages the atoms' charges, and gives any maximum of the density on a bond between two like atoms of a non-metal or metalloid to those atoms.", "Electrons between the atoms, as in an electride, count as an atom's unless the density has a maximum there."], "values": {"mean_charges_e": {"Li": 0.84, "Pd": -3.15}, "mean_basin_volumes_Å3": {"Li": 4.0, "Pd": 59.6}}, "structure": {"cell": {"a": 10.6}, "sites": [["Li", "12a", 0.375, 0, 0.25], ["Li", "48e", 0.0398, 0.38, 0.1545], ["Pd", "16c", 0.2049, 0.2049, 0.2049]], "relaxed_in": "r²SCAN", "starting_structure": "a calculated one from the Materials Project"}, "ground_state": {"method": "r²SCAN", "program": "our DFT code", "energy_above_hull_meV_per_atom": 0, "magnetic_order": "none"}, "run_times": {"this_property": ["Our DFT code, r²SCAN single point with Bader charges (38 atoms, 6×6×6 k-mesh): 28 s on 16 vCPUs (AMD EPYC)."]}}